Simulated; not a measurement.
{"fragment": "SiHI", "formula": "SiHI", "face": "CoSi₂(110)", "about": "Part of a network of reactions for the thermal atomic layer deposition of CoSi2 on itself. The slab was cut from the crystal at rev-vdW-DF2's lattice (a = 5.349 Å), and is 7.6 Å thick, with its lowest 60% of atoms held and Co and Si outermost. In rev-vdW-DF2 its surface energy is 16% above that of the lowest face that was tried, (111), at chemical potentials midway between those of the film's equilibria with its two neighbouring solids. In rev-vdW-DF2's tests of this slab with Cl, CO and an adatom, a finer k-mesh than the energies' moved an energy of adsorption by up to 0.03 eV (1.8%), a wider cell (where the site was the same) by 0.02 eV (1.3%), and more held layers by 0.03 eV (1.8%), where the percentages are of those energies' mean size.", "method": "Plane-wave PAW DFT. rev-vdW-DF2 made the structures and vibrations, from starts that learned potentials proposed, and r²SCAN+rVV10, optB88-vdW and RPBE are single points on those structures. optB88-vdW is close kin to rev-vdW-DF2, so their agreement shows little, and RPBE has no dispersion, so it binds large fragments too weakly. A star marks what is adsorbed. Each fragment is alone in its cell on a clean face, where a film that grows is crowded and rough. Energies are electronic, with no zero-point energy unless they say so. The slab is Co30Si60, with its lowest 54 atoms held, in a cell of 1.21 nm² by 25 Å, with a dipole correction. Its k-mesh is 2×2 shifted for structures and 3×3 shifted for energies, which are extrapolated from a Gaussian smearing of 0.2 eV. Each energy had a search for lower electronic states. rev-vdW-DF2's also tested for a magnet, and the other methods have spin only where it found one. Free molecules and solids were relaxed in rev-vdW-DF2 too, in cells and meshes of their own, and each method has one cutoff for them and the slab. Atoms count as bonded within 1.22 times the sum of their covalent radii plus 0.1 Å, and hollows of different stacking aren't told apart. Wavenumbers are with the slab held still, so by the reduced mass the stretch of a bond to one of its atoms is too low, by up to about half where that atom is much the lighter.", "search": "The learned potential PET-MAD relaxed 40 starts, which were made by docking it at random sites. It then tried 16 changes to the lowest. Another learned potential relaxed 96 more starts. DFT relaxed 5 of the proposed structures.", "known_errors": ["Against 9 binding energies of H, O and small molecules on Ru, Rh and Ir, derived from measurements, the mean absolute error was 0.33 eV (29% of the mean size) in rev-vdW-DF2, 0.49 (43%) in r²SCAN+rVV10, 0.33 (29%) in optB88-vdW and 0.29 (25%) in RPBE. In rev-vdW-DF2, all of them were too strong. RPBE's error is mostly that of NH₃ and two alkanes, which it binds too weakly or not at all. In rev-vdW-DF2, 7 differences between them of over 0.2 eV (0.61 on average) were 25% off, and 100% had the right sign. So rev-vdW-DF2 missed our pass mark (0.2 eV and 25%, with differences under 50% off and 85% right in sign). Trends between faces are barely tested. No measured case had a halogen, a precursor or a large ligand, or was on Mo or a compound.", "A random 75 early fragments were searched again, about three times as hard and from another seed. In rev-vdW-DF2 that found a state over 0.1 eV lower (3% of a mean formation energy) in 6 of them, by at most 0.8 eV. The larger ones among them had had about 50 to 65 starts on PET-MAD, where later ones have 112."], "first_starts_that_became_something_else_on_PET-MAD": {"SiH* + I*": 10, "SiI* + H*": 5, "H* + I* + Si*": 2}, "formation_energy_eV": {"reaction": "SiH4(g) + HI(g) → SiHI* + 2 H2(g)", "rev-vdW-DF2": -1.69, "r²SCAN+rVV10": -1.85, "optB88-vdW": -1.6, "RPBE": -0.91, "range": "0.94 eV, 62% of their mean size (0.25 eV without RPBE)", "signs": "agree"}, "in_rev-vdW-DF2": {"bonded": "Si to 1 Co and 2 Si; I to 1 Co", "bonds_to_the_slab_Å": {"Si1–Co(s)": [2.31], "Si1–Si(s)": [2.46, 2.48], "I3–Co(s)": [2.63]}, "own_bonds_Å": {"Si1–H2": 1.5, "Si1–I3": 2.71}, "bader_charge_e": -0.02, "bader_charges_e": {"Si1": 0.87, "H2": -0.61, "I3": -0.27}, "work_function_eV": {"clean": 5.09, "with_it": 4.88}, "d_band_centre_of_the_bonded_atoms_when_clean_eV": -1.17, "largest_move_of_a_slab_atom_Å": 0.22, "wavenumbers_cm-1": "45 60 90 168 187 292 491 636 2100", "poses_and_their_eV_above_it_on_the_structures_mesh": [["Si to 1 Co and 2 Si; I to 1 Co", 0.0], ["Si to 1 Co and 1 Si; I to 1 Co and 1 Si", 0.02], ["Si to 1 Co and 1 Si; I to 1 Co", 0.02], ["Si to 1 Co and 2 Si", 0.09]], "structure_Å": "Si1 0.00 0.00 1.62; H2 -0.52 -0.20 3.01; I3 2.42 0.86 2.51; Co(s) -1.51 -0.50 -0.06; Si(s) 0.47 -1.90 0.13; Si(s) -0.83 1.81 0.15; Co(s) 3.47 1.23 0.12"}, "run_times": ["a search for a fragment's poses with the learned potential PET-MAD (93 atoms): 357 s on 16 vCPUs (Intel Xeon).", "relaxations with a learned potential, and not DFT (93 atoms): 14 s on one shared H100.", "rev-vdW-DF2 relaxation of a slab, 6 runs (90 to 93 atoms): 25 to 254 s each on 16 vCPUs (AMD EPYC, Intel Xeon).", "rev-vdW-DF2 single point on a slab, with a search for lower electronic states, 4 runs (90 to 93 atoms): 59 to 554 s each on 16 vCPUs (AMD EPYC, Intel Xeon).", "r²SCAN+rVV10 single point on a slab, with a search for lower electronic states, 2 runs (90 to 93 atoms): 132 to 346 s each on 16 vCPUs (AMD EPYC, Intel Xeon).", "optB88-vdW single point on a slab, with a search for lower electronic states, 2 runs (90 to 93 atoms): 68 to 154 s each on 16 vCPUs (AMD EPYC, Intel Xeon).", "RPBE single point on a slab, with a search for lower electronic states, 2 runs (90 to 93 atoms): 38 to 49 s each on 16 vCPUs (AMD EPYC, Intel Xeon).", "rev-vdW-DF2 force constants of an adsorbate by finite differences in the DFT code (93 atoms): 351 s on 16 vCPUs (Intel Xeon)."]}